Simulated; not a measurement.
{"formula": "V3Si", "space_group": "Pm-3n", "property": "a calculation that gave no result", "of": {"calculation": "the phonons' Boltzmann equation", "settings": {"functional": "r2SCAN", "temperature": 300, "grain": 100}}, "method": {"name": "the phonons' Boltzmann equation, for the crystal as relaxed in r²SCAN", "program": "dft"}, "caution": "The crystal's structure or ground state is in some doubt; see the notes after the results.", "structure": {"cell": {"a": 4.677}, "sites": [["V", "6c", 0.25, 0, 0.5], ["Si", "2a", 0, 0, 0]], "relaxed_in": "r²SCAN", "starting_structure": "a measured one from the Crystallography Open Database"}, "ground_state": {"method": "r²SCAN", "program": "dft", "energy_above_hull_meV_per_atom": 0, "magnetic_order": "ferromagnetic", "kind_of_order_is_decided_in_this_method": false}, "notes_on_the_results": {"notes": ["The conductivity isn't settled, since in 2 of the first 2 pairs of displaced supercells the electrons settled with other magnetic moments than the crystal's at rest. The supercells have other k-points and another smearing than the ground state, which can change a metal's moments too.", "The remaining notes are on the crystal's structure and ground state.", "The magnetic order is undecided, since the lowest states are too close to rank with confidence. DFT often gives a metal weak moments that the real one lacks, so this one's may not be real."]}, "run_times": {"this_calculation": ["Drawing of randomly displaced supercells: 1 s on 4 vCPUs (AMD EPYC).", "r²SCAN single point (40 atoms, 36 k-points, spin-polarised): 3.9 min on 32 vCPUs (AMD EPYC).", "r²SCAN single point, 3 runs (spin-polarised): from 1.8 min (24 atoms, 72 k-points) to 3.8 min (40 atoms, 36 k-points) on 16 vCPUs (AMD EPYC), summing to 8.7 min.", "Together these used 4.4 vCPU-hours."]}}